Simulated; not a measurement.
{"formula": "MgW2Rh9", "space_group": "P4/mmm", "property": "electric field gradients and quadrupole couplings", "method": {"name": "r²SCAN", "program": "dft", "known_error": "In our tests on 74 crystals, 83 quadrupole couplings of various elements lay typically 10% from the measured ones, and within 25% four times in five, though small ones can be far off."}, "notes": ["The gradients are for atoms at rest. Vzz is the tensor's principal value of largest size. A coupling is the size of eQVzz/h, for the isotope's tabulated quadrupole moment Q (Stone, IAEA, INDC(NDS)-0833, 2021). A site's number counts its element's sites in the structure's order.", "Spin–orbit coupling is left out, which can move the gradients at and beside W. In our tests it moved some heavy elements' by next to nothing, and Bi's in Bi₂Se₃ by over half.", "We haven't compared a gradient at W with measurement, so the known error doesn't cover it."], "caution": "Some of these results are doubtful; see the notes after them.", "values": {"sites": {"Mg": {"Vzz_1e21_V_per_m2": 0.54, "asymmetry": 0.0, "Vzz_axis": "along c", "isotope": "25Mg", "quadrupole_coupling_size_MHz": 2.61, "highest_NQR_line_MHz": 0.783}, "W": {"Vzz_1e21_V_per_m2": 0.47, "asymmetry": 0.0}, "Rh1": {"Vzz_1e21_V_per_m2": -1.41, "asymmetry": 0.0}, "Rh2": {"Vzz_1e21_V_per_m2": -1.72, "asymmetry": 0.65}, "Rh3": {"Vzz_1e21_V_per_m2": -2.02, "asymmetry": 0.0}, "Rh4": {"Vzz_1e21_V_per_m2": -3.28, "asymmetry": 0.72}}}, "structure": {"cell": {"a": 3.843, "c": 11.507}, "sites": [["Mg", "1a", 0, 0, 0], ["W", "2g", 0, 0, 0.3271], ["Rh", "1c", 0.5, 0.5, 0], ["Rh", "2e", 0, 0.5, 0.5], ["Rh", "2h", 0.5, 0.5, 0.3372], ["Rh", "4i", 0, 0.5, 0.174]], "relaxed_in": "r²SCAN", "starting_structure": "a calculated one from the Alexandria database"}, "ground_state": {"method": "r²SCAN", "program": "dft", "energy_above_hull_meV_per_atom": 6, "magnetic_order": "none"}, "notes_on_the_results": {"notes": ["At W, Rh1, Rh2, Rh3 and Rh4, a coarser mesh of k-points may change the gradient by up to a quarter, or by 0.04 × 10²¹ V/m² where it is small."]}, "run_times": {"this_property": ["r²SCAN single point with electric field gradients (12 atoms, 1,152 k-points): 16 s on 16 vCPUs (AMD EPYC).", "r²SCAN single point with electric field gradients (12 atoms, 486 k-points): 25 s on 4 vCPUs (AMD EPYC).", "Together these used 5.9 vCPU-minutes."]}}